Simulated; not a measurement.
{"series": "The ions of NbO2X, in the gas", "what_changes": "the ligand X", "about": "These values are gathered from the members' own records, and the series may have further members that aren't given here. A pair of members is compared in the methods that have both. The methods disagree on it if two put it in opposite orders, each by more than any stated margin, and it's otherwise too close to tell if one is within that margin. Signs are counted likewise. A percentage is null where the mean size is within the margin. Agreement between methods doesn't show that they're right.", "quantities": [{"quantity": "the vertical ionisation energy, in eV", "methods_and_checks": ["Single points in PySCF, in a triple-zeta basis with diffuse functions (quadruple zeta for CCSD(T)), on ωB97X-D3(BJ) structures, with a shared spin–orbit shift and, unless the value is vertical, zero-point energy. A member may never have been made. The check that follows covers only the members that are marked as within it. On 24 measured vertical ionisation energies of transition metals' compounds (d⁰ and d¹⁰ halides and oxides, metallocenes and two carbonyls), ωB97M-V is off by a mean of 0.22 eV (2.3%), which passes the limit of 5% that was set beforehand, as do its trends."], "members": [{"member": "NbO2F (X = F)", "note": "In the reference determinant of B2GP-PLYP-D3(BJ), NbO2F⁺ at the neutral's structure is a mixture of spins (⟨S²⟩ is 0.93, against 0.75 for a pure doublet), which makes B2GP-PLYP-D3(BJ) less sure.", "ωB97M-V": 11.15, "PBE0-D3(BJ)": 10.97, "r²SCAN-D4": 10.85, "B2GP-PLYP-D3(BJ)": 11.49, "CCSD(T)": 11.2}, {"member": "NbO2Cl (X = Cl)", "note": "In the reference determinant of B2GP-PLYP-D3(BJ), NbO2Cl⁺ at the neutral's structure is a mixture of spins (⟨S²⟩ is 0.92, against 0.75 for a pure doublet), which makes B2GP-PLYP-D3(BJ) less sure.", "ωB97M-V": 11.16, "PBE0-D3(BJ)": 10.95, "r²SCAN-D4": 10.82, "B2GP-PLYP-D3(BJ)": 11.48, "CCSD(T)": 11.22}, {"member": "NbO2Br (X = Br)", "note": "In the reference determinant of B2GP-PLYP-D3(BJ), NbO2Br⁺ at the neutral's structure is a mixture of spins (⟨S²⟩ is 0.92, against 0.75 for a pure doublet), which makes B2GP-PLYP-D3(BJ) less sure.", "ωB97M-V": 11.09, "PBE0-D3(BJ)": 10.82, "r²SCAN-D4": 10.58, "B2GP-PLYP-D3(BJ)": 11.39, "CCSD(T)": 11.14}, {"member": "NbO2(OH) (X = OH, hydroxo)", "note": "In the reference determinant of B2GP-PLYP-D3(BJ), NbO2(OH)⁺ at the neutral's structure is a mixture of spins (⟨S²⟩ is 0.92, against 0.75 for a pure doublet), which makes B2GP-PLYP-D3(BJ) less sure.", "ωB97M-V": 10.61, "PBE0-D3(BJ)": 10.42, "r²SCAN-D4": 10.3, "B2GP-PLYP-D3(BJ)": 10.91, "CCSD(T)": 10.66}], "agreement": {"margin": 0.05, "all methods": {"on_each_member's_sign": {"agree": 4, "disagree": 0}, "on_each_pair's_order": {"agree": 5, "disagree": 0, "too_close_to_tell": 1}}, "PBE0-D3(BJ) against ωB97M-V": {"on_each_member's_sign": {"agree": 4, "disagree": 0}, "on_each_pair's_order": {"agree": 5, "disagree": 0, "too_close_to_tell": 1}, "mean_difference": -0.212, "mean_absolute_difference_as_percent_of_the_mean_size": 1.9, "mean_absolute_difference_in_changes_between_members_as_percent_of_their_mean_size": 17.0}, "r²SCAN-D4 against ωB97M-V": {"on_each_member's_sign": {"agree": 4, "disagree": 0}, "on_each_pair's_order": {"agree": 5, "disagree": 0, "too_close_to_tell": 1}, "mean_difference": -0.365, "mean_absolute_difference_as_percent_of_the_mean_size": 3.3, "mean_absolute_difference_in_changes_between_members_as_percent_of_their_mean_size": 38.6}, "B2GP-PLYP-D3(BJ) against ωB97M-V": {"on_each_member's_sign": {"agree": 4, "disagree": 0}, "on_each_pair's_order": {"agree": 5, "disagree": 0, "too_close_to_tell": 1}, "mean_difference": 0.315, "mean_absolute_difference_as_percent_of_the_mean_size": 2.9, "mean_absolute_difference_in_changes_between_members_as_percent_of_their_mean_size": 8.2}, "CCSD(T) against ωB97M-V": {"on_each_member's_sign": {"agree": 4, "disagree": 0}, "on_each_pair's_order": {"agree": 5, "disagree": 0, "too_close_to_tell": 1}, "mean_difference": 0.0525, "mean_absolute_difference_as_percent_of_the_mean_size": 0.5, "mean_absolute_difference_in_changes_between_members_as_percent_of_their_mean_size": 1.8}}}, {"quantity": "the adiabatic ionisation energy, in eV", "methods_and_checks": ["Single points in PySCF, in a triple-zeta basis with diffuse functions (quadruple zeta for CCSD(T)), on ωB97X-D3(BJ) structures, with a shared spin–orbit shift and, unless the value is vertical, zero-point energy. A member may never have been made. Each ion has the lowest form that any start reached. Other isomers weren't searched for, and may lie lower. The check that follows covers only the members that are marked as within it. On 23 measured adiabatic ionisation energies of transition metals' compounds (small oxides, carbonyls, Cp compounds and three monofluorides), ωB97M-V is off by a mean of 0.22 eV (2.9%), which passes the limit of 5% that was set beforehand, as do its trends."], "members": [{"member": "NbO2F (X = F)", "ωB97M-V": 10.75, "PBE0-D3(BJ)": 10.63, "r²SCAN-D4": 10.53, "B2GP-PLYP-D3(BJ)": 10.93, "CCSD(T)": 10.86}, {"member": "NbO2Cl (X = Cl)", "ωB97M-V": 10.73, "PBE0-D3(BJ)": 10.57, "r²SCAN-D4": 10.47, "B2GP-PLYP-D3(BJ)": 10.88, "CCSD(T)": 10.83}, {"member": "NbO2Br (X = Br)", "ωB97M-V": 10.67, "PBE0-D3(BJ)": 10.48, "r²SCAN-D4": 10.37, "B2GP-PLYP-D3(BJ)": 10.79, "CCSD(T)": 10.76}, {"member": "NbO2(OH) (X = OH, hydroxo)", "ωB97M-V": 10.11, "PBE0-D3(BJ)": 9.99, "r²SCAN-D4": 9.92, "B2GP-PLYP-D3(BJ)": 10.26, "CCSD(T)": 10.23}], "agreement": {"margin": 0.05, "all methods": {"on_each_member's_sign": {"agree": 4, "disagree": 0}, "on_each_pair's_order": {"agree": 5, "disagree": 0, "too_close_to_tell": 1}}, "PBE0-D3(BJ) against ωB97M-V": {"on_each_member's_sign": {"agree": 4, "disagree": 0}, "on_each_pair's_order": {"agree": 5, "disagree": 0, "too_close_to_tell": 1}, "mean_difference": -0.147, "mean_absolute_difference_as_percent_of_the_mean_size": 1.4, "mean_absolute_difference_in_changes_between_members_as_percent_of_their_mean_size": 12.6}, "r²SCAN-D4 against ωB97M-V": {"on_each_member's_sign": {"agree": 4, "disagree": 0}, "on_each_pair's_order": {"agree": 5, "disagree": 0, "too_close_to_tell": 1}, "mean_difference": -0.243, "mean_absolute_difference_as_percent_of_the_mean_size": 2.3, "mean_absolute_difference_in_changes_between_members_as_percent_of_their_mean_size": 18.7}, "B2GP-PLYP-D3(BJ) against ωB97M-V": {"on_each_member's_sign": {"agree": 4, "disagree": 0}, "on_each_pair's_order": {"agree": 5, "disagree": 0, "too_close_to_tell": 1}, "mean_difference": 0.15, "mean_absolute_difference_as_percent_of_the_mean_size": 1.4, "mean_absolute_difference_in_changes_between_members_as_percent_of_their_mean_size": 9.1}, "CCSD(T) against ωB97M-V": {"on_each_member's_sign": {"agree": 4, "disagree": 0}, "on_each_pair's_order": {"agree": 5, "disagree": 0, "too_close_to_tell": 1}, "mean_difference": 0.105, "mean_absolute_difference_as_percent_of_the_mean_size": 1.0, "mean_absolute_difference_in_changes_between_members_as_percent_of_their_mean_size": 5.1}}}, {"quantity": "the adiabatic electron affinity, in eV", "methods_and_checks": ["Single points in PySCF, in a triple-zeta basis with diffuse functions (quadruple zeta for CCSD(T)), on ωB97X-D3(BJ) structures, with a shared spin–orbit shift and, unless the value is vertical, zero-point energy. A member may never have been made. Each ion has the lowest form that any start reached. Other isomers weren't searched for, and may lie lower. The check that follows covers only the members that are marked as within it. On 36 measured adiabatic electron affinities of transition metals' compounds (mostly oxides and carbonyls, with only two halides), ωB97M-V is off by a mean of 0.20 eV (9.8%), which passes the limit of 12% that was set beforehand, as do its trends."], "members": [{"member": "NbO2F (X = F)", "ωB97M-V": 2.28, "PBE0-D3(BJ)": 2.29, "r²SCAN-D4": 2.28, "B2GP-PLYP-D3(BJ)": 2.21, "CCSD(T)": 2.31}, {"member": "NbO2Cl (X = Cl)", "ωB97M-V": 2.44, "PBE0-D3(BJ)": 2.43, "r²SCAN-D4": 2.43, "B2GP-PLYP-D3(BJ)": 2.33, "CCSD(T)": 2.44}, {"member": "NbO2Br (X = Br)", "ωB97M-V": 2.48, "PBE0-D3(BJ)": 2.46, "r²SCAN-D4": 2.46, "B2GP-PLYP-D3(BJ)": 2.35, "CCSD(T)": 2.48}, {"member": "NbO2(OH) (X = OH, hydroxo)", "ωB97M-V": 1.99, "PBE0-D3(BJ)": 1.99, "r²SCAN-D4": 2.0, "B2GP-PLYP-D3(BJ)": 1.92, "CCSD(T)": 2.03}], "agreement": {"margin": 0.05, "all methods": {"on_each_member's_sign": {"agree": 4, "disagree": 0}, "on_each_pair's_order": {"agree": 5, "disagree": 0, "too_close_to_tell": 1}}, "PBE0-D3(BJ) against ωB97M-V": {"on_each_member's_sign": {"agree": 4, "disagree": 0}, "on_each_pair's_order": {"agree": 5, "disagree": 0, "too_close_to_tell": 1}, "mean_difference": -0.005, "mean_absolute_difference_as_percent_of_the_mean_size": 0.4, "mean_absolute_difference_in_changes_between_members_as_percent_of_their_mean_size": 6.1}, "r²SCAN-D4 against ωB97M-V": {"on_each_member's_sign": {"agree": 4, "disagree": 0}, "on_each_pair's_order": {"agree": 5, "disagree": 0, "too_close_to_tell": 1}, "mean_difference": -0.005, "mean_absolute_difference_as_percent_of_the_mean_size": 0.4, "mean_absolute_difference_in_changes_between_members_as_percent_of_their_mean_size": 6.1}, "B2GP-PLYP-D3(BJ) against ωB97M-V": {"on_each_member's_sign": {"agree": 4, "disagree": 0}, "on_each_pair's_order": {"agree": 5, "disagree": 0, "too_close_to_tell": 1}, "mean_difference": -0.095, "mean_absolute_difference_as_percent_of_the_mean_size": 4.1, "mean_absolute_difference_in_changes_between_members_as_percent_of_their_mean_size": 13.5}, "CCSD(T) against ωB97M-V": {"on_each_member's_sign": {"agree": 4, "disagree": 0}, "on_each_pair's_order": {"agree": 5, "disagree": 0, "too_close_to_tell": 1}, "mean_difference": 0.0175, "mean_absolute_difference_as_percent_of_the_mean_size": 0.8, "mean_absolute_difference_in_changes_between_members_as_percent_of_their_mean_size": 9.2}}}, {"quantity": "the peak of the total cross section for ionisation by electrons, in Å²", "methods_and_checks": ["The binary-encounter-Bethe (BEB) model, on PySCF's Hartree–Fock orbitals with its threshold moved to DFT's ionisation energy, or on G₀W₀'s levels from ωB97X-D3(BJ). Both have core potentials beyond Ne. On 1 measured peak cross section of a transition metal's compound, BEB on Hartree–Fock's levels is off by 0.30 Å² (2.0%), but that is too few to judge."], "members": [{"member": "NbO2F (X = F)", "BEB on Hartree–Fock's levels": 7.47, "BEB on G₀W₀'s levels": 8.82}, {"member": "NbO2Cl (X = Cl)", "BEB on Hartree–Fock's levels": 9.44, "BEB on G₀W₀'s levels": 10.9}, {"member": "NbO2Br (X = Br)", "BEB on Hartree–Fock's levels": 10.2, "BEB on G₀W₀'s levels": 11.7}, {"member": "NbO2(OH) (X = OH, hydroxo)", "BEB on Hartree–Fock's levels": 8.51, "BEB on G₀W₀'s levels": 10.0}], "agreement": {"BEB on G₀W₀'s levels against BEB on Hartree–Fock's levels": {"on_each_member's_sign": {"agree": 4, "disagree": 0}, "on_each_pair's_order": {"agree": 6, "disagree": 0}, "mean_difference": 1.45, "mean_absolute_difference_as_percent_of_the_mean_size": 16.3, "mean_absolute_difference_in_changes_between_members_as_percent_of_their_mean_size": 5.3}}}, {"quantity": "the mean static electronic polarisability, in Å³", "methods_and_checks": ["ωB97M-V without its VV10 term, in PySCF, with all electrons in x2c-TZVPPall and diffuse functions. The polarisability is the electronic part alone, from the dipole in small static fields. The check that follows covers only the members that are marked as within it. On 16 measured polarisabilities (of hydrides, halides, three metallocenes and OsO4), ωB97M-V is off by a mean of 0.31 Å³ (3.6%), which passes the limit of 6% that was set beforehand, as do its trends."], "members": [{"member": "NbO2F (X = F)", "ωB97M-V": 5.82}, {"member": "NbO2Cl (X = Cl)", "ωB97M-V": 8.12}, {"member": "NbO2Br (X = Br)", "ωB97M-V": 9.32}, {"member": "NbO2(OH) (X = OH, hydroxo)", "ωB97M-V": 6.74}]}]}